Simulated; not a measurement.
{"formula": "K2Pb(SO4)2", "space_group": "R-3m", "property": "point defect", "of": {"defect": "C on O's site", "site": ["O", "6c", 0, 0, 0.3315]}, "method": {"name": "r²SCAN supercell at one k-point, searched from several starting structures in PBEsol, corrected for its size, and set against HSE06's band edges", "program": "VASP 6.6.1, with our DFT code for the band edges and the permittivity, and pydefect 0.10.1 for the correction", "known_error": "Twenty-four acceptors' levels were 0.26 eV from measured ones on average, and mostly too deep; formation energies were 0.5 eV off for Schottky and Frenkel pairs, nearly all in halides, and a like calculation of neutral oxygen vacancies was 0.8 eV off."}, "notes": ["The band edges are HSE06's, by our DFT code, 6.1 eV apart. Aligned by the mean electrostatic potential, HSE06's valence-band top lies 0.67 eV below r²SCAN's, and its conduction-band bottom 0.25 eV above r²SCAN's, whose gap is 5.15 eV with the supercell's settings. These values leave out spin–orbit coupling, which narrows the ground state's gap by 0.72 eV. Unless it is said below, a deep level stays put while those edges move, so its depth changes by that edge's shift.", "Only the nearest neighbours are listed, so longer bonds may be left out.", "The remaining notes are on the crystal's structure and ground state.", "The gap in r²SCAN is typically 20 to 30% too narrow, by our tests.", "With spin–orbit coupling a gap in r²SCAN is usually too narrow, so it needn't be nearer the real one than the gap without."], "caution": "Some of these results are doubtful; see the notes after them.", "structure": {"cell": {"a": 5.495, "c": 20.831}, "sites": [["K", "6c", 0, 0, 0.2019], ["Pb", "3a", 0, 0, 0], ["S", "6c", 0, 0, 0.4022], ["O", "6c", 0, 0, 0.3315], ["O", "18h", 0.1471, 0.8529, 0.5734]], "relaxed_in": "r²SCAN", "starting_structure": "a measured one from the Crystallography Open Database"}, "values": {"stable_charges": null, "transition_levels": null, "formation_energy_with_fermi_level_at_valence_band_top_eV": null, "formation_energy_with_fermi_level_in_mid_gap_eV": null}, "ground_state": {"method": "r²SCAN", "program": "our DFT code", "energy_above_hull_meV_per_atom": 0, "magnetic_order": "none"}, "notes_on_the_results": {"notes": ["Charges from +4 to −2 were calculated, in a supercell of 78 atoms whose images lie 10.9 Å apart. There, at one mean-value k-point, away from Γ, VASP relaxed 23 defect structures with PBEsol, and then, with r²SCAN, the best at each charge that the defect held. A relaxation stops, often at its first step in the second functional, once it is predicted to gain under 4 meV more in the first or 8 meV in the second, and that gain is counted. One that runs out of steps may have up to 50 meV left. The size correction (after Kumagai and Oba) uses a static permittivity of 8 to 45 by axis. Of two sites it is on the one that is lowest at a charge of −2, by 1.26 eV in PBEsol. Its other charges were started only there, and on another site its levels may differ.", "The defect's levels aren't settled, since at a charge of +4 the whole cell rearranged. Started from the same rearrangement, the perfect supercell gains nothing that matters in PBEsol, so the rearrangement is the defect's own, and reaches too far for this cell.", "The study goes on without counting those runs of the defect, so none of the numbers below is settled. As the Fermi level rises through the gap, the defect's charge goes from +3 to +2, then +1, then −1, then −2. (+3/+2) lies 0.78 eV above the valence-band top and 5.28 eV below the conduction-band bottom. (+2/+1) lies 2.24 eV above the valence-band top and 3.83 eV below the conduction-band bottom. (+1/−1) lies 2.88 eV above the valence-band top and 3.18 eV below the conduction-band bottom. It takes more than one electron at once (negative U), and there the charge 0 lies 0.21 eV higher. (−1/−2) lies 3.04 eV above the valence-band top and 3.03 eV below the conduction-band bottom.", "At a charge of −2, it has 1 S at 1.64 Å, where O had 1 S at 1.47 Å. At a charge of −1, with one unpaired electron and 69% of the atoms' spin on one C, it has 1 S at 1.67 Å, where O had 1 S at 1.47 Å, and lies 0.4 Å off the site. At a charge of +1, with one unpaired electron and 61% of the atoms' spin on one C, it has 1 O at 1.45 Å and 1 S at 1.75 Å, where O had 1 S at 1.47 Å, and lies 0.9 Å off the site, and one O atom has moved 0.9 Å towards the defect's site. At a charge of +2, it has 1 O at 1.29 Å, where O had 1 S at 1.47 Å (of which 1 S is now 1.80 Å away), and lies 1.0 Å off the site, and one O atom has moved 1.1 Å towards the defect's site. At a charge of +3, with one unpaired electron and 40% of the atoms' spin on one C, it has 1 O at 1.20 Å, where O had 1 S at 1.47 Å (of which 1 S is now 1.89 Å away), and lies 1.1 Å off the site, and one O atom has moved 1.0 Å towards the defect's site.", "Formation energy, not settled: 5.26 eV with the Fermi level in mid-gap (−0.49 eV at the valence-band top and −0.80 eV at the conduction-band bottom), under the conditions of growth that favour the defect most, with chemical potentials, counted from the elements at 0 K, of 0.00 eV for C and −2.11 eV for O, in equilibrium with elemental C, solid K₂SO₄ from the Materials Project and solid PbS from the Materials Project. Where the energy is below zero, the defect would form until it had moved the Fermi level.", "At a charge of −2 the defect can capture a hole from the valence-band top, which frees 3.04 eV. Its luminescence isn't settled, since its levels aren't, so these numbers are only for information. The atoms then move, by 12.3 amu^½ Å in mass-weighted distance, and give 1.40 eV to phonons, so the emission peaks at 1.63 eV. Of that relaxation, 0.53 eV is the correction for the cell's size, mostly for the ions' polarisation beyond it. The motion and its forces are only those within the cell. By the forces that set off that motion, the phonons' mean energy is 49 meV, and so the Huang–Rhys factor is 29. That makes the band 0.62 eV wide at half its height in the cold, and 0.72 eV at 300 K. The two states' parabolas cross 0.48 eV up, which is the classical barrier to capture without light. Any error in HSE06's gap passes into these energies.", "At a charge of +4 at least one starting structure didn't settle, or rearranged the whole cell, and is left out.", "These further numbers aren't settled. Another state at a charge of +4 isn't counted, since the whole cell rearranged. If it is counted, then by r²SCAN's own states, at +4, +3, +2, +1, 0, −1 and −2, (+4/+1) lies 2.43 eV above the valence-band top.", "The remaining notes are on the crystal's structure and ground state.", "Learned potentials relaxed some other structures of this formula and put them higher, and DFT didn't calculate them, so one may still be lower."]}, "run_times": {"this_property": ["Our DFT code, r²SCAN single point, 2 runs (13 atoms): 7 s (108 k-points) and 9 s (245 k-points) on 4 vCPUs (AMD EPYC).", "Our DFT code, HSE06 single point with band energies (13 atoms, 36 k-points, bands at 3 k-points): 33 s on 16 vCPUs (AMD EPYC).", "Our DFT code, r²SCAN single point with band energies (13 atoms, 108 k-points, bands at 4 k-points): 6 s on 4 vCPUs (AMD EPYC).", "Our DFT code, r²SCAN DFPT Γ-point phonons, permittivity and Born charges with their ground state (13 atoms, 108 k-points, further k-points of its own for the field's response): 24 s on 16 vCPUs (AMD EPYC).", "pydefect, finite-size charge corrections, 31 runs: 2 to 4 s each on 4 vCPUs, summing to 90 s.", "Its runs, timed or not, include those on the perfect crystal, and any on an element, but not those behind its hull of competing phases."]}}